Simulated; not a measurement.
{"formula": "Sc4Rh3Al16", "space_group": "P4/mmm", "property": "Bader charges", "method": {"name": "r²SCAN, with Bader's analysis of the density", "program": "our DFT code", "known_error": "In our tests on over 100 crystals, our DFT code's and VASP's mean charges of an element differed by 0.01 e in the median, and by about 0.3 e at most, in perchlorates, where our DFT code's match a calculation with all the electrons."}, "notes": ["Sites are numbered by element in the order of the structure's list, and are given only where an element's atoms differ by 0.05 e or more.", "A Bader charge is not an oxidation state: in a salt it's usually smaller, and in an alloy it also counts how the atoms share the space.", "Our own script averages the atoms' charges, and gives any maximum of the density on a bond between two like atoms of a non-metal or metalloid to those atoms.", "Electrons between the atoms, as in an electride, count as an atom's unless the density has a maximum there."], "structure": {"cell": {"a": 5.984, "c": 10.941}, "sites": [["Sc", "4i", 0, 0.5, 0.1893], ["Rh", "1a", 0, 0, 0], ["Rh", "2e", 0, 0.5, 0.5], ["Al", "2g", 0, 0, 0.2181], ["Al", "2h", 0.5, 0.5, 0.1943], ["Al", "4j", 0.2816, 0.2816, 0], ["Al", "8r", 0.2505, 0.2505, 0.3767]], "relaxed_in": "r²SCAN", "starting_structure": "a calculated one from the Alexandria database"}, "values": {"mean_charges_e": {"Sc": 1.39, "Rh": -4.26, "Al": 0.45}, "charges_of_unlike_sites_e": {"Rh1": -3.99, "Rh2": -4.4, "Al1": -0.03, "Al2": -0.47, "Al3": 0.15, "Al4": 0.95}, "mean_basin_volumes_Å3": {"Sc": 11.9, "Rh": 35.6, "Al": 14.8}}, "ground_state": {"method": "r²SCAN", "program": "our DFT code", "energy_above_hull_meV_per_atom": 40, "magnetic_order": "none"}, "run_times": {"this_property": ["Our DFT code, r²SCAN single point with Bader charges (23 atoms, 216 k-points): 17 s on 16 vCPUs (AMD EPYC)."]}}